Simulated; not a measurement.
{"formula": "TeO2", "space_group": "P-1", "property": "Seebeck coefficient against doping and temperature", "of": {"carriers": "holes"}, "method": {"name": "Boltzmann equation at a constant relaxation time, on r²SCAN's bands with spin–orbit coupling", "program": "The DFT code and BoltzTraP2 26.3.1", "known_error": "In our only tests with gaps over 1 eV in r²SCAN, on three oxides and TiCoSb, whose gaps reach 2.2 eV, it fell short of all 14 measured coefficients, typically by a third."}, "notes": ["BoltzTraP2 interpolated the bands from 414 k-points that symmetry leaves distinct, and misses further points near the edges by about 1 meV.", "Each mass is that of one parabolic band with as many holes and the same conductivity or Seebeck coefficient.", "The values without an axis are for grains of all orientations side by side. In so low a symmetry the axes are the conductivity's principal ones, which are found anew at each doping and temperature.", "While one sign of carrier conducts, the coefficient depends on how the relaxation time changes with energy, and not on its length. The second set of values has scattering in proportion to the density of states, which in doped crystals missed measurements by more, nearly always falling short, and sometimes had the wrong sign.", "The highest power factor is sought among the dopings of 10¹⁷ to 10²¹ per cm³ that give the coefficient the carriers' own sign, and leave the Fermi level within 0.5 eV of the gap.", "Doping only moves the Fermi level in the static crystal's bands, which is crude at 10²¹ per cm³. Phonon drag and polarons are left out, and whether the crystal can be so doped or so heated isn't calculated.", "The remaining notes are on the crystal's structure and ground state.", "The gap in r²SCAN is typically 20 to 30% too narrow, by our tests."], "caution": "The crystal's structure or ground state is in some doubt; see the notes after the results.", "values": {"net_doping_per_cm3": [1e+18, 1e+19, 1e+20, 1e+21], "seebeck_coefficient_microvolt_per_K": {"300 K": [714, 515, 318, 126], "600 K": [762, 564, 365, 164], "900 K": [782, 583, 384, 182]}, "seebeck_coefficient_with_scattering_by_density_of_states_microvolt_per_K": {"300 K": [684, 486, 288, 100], "600 K": [752, 553, 355, 162], "900 K": [784, 586, 388, 190]}, "seebeck_coefficient_by_axis_microvolt_per_K": {"best conducting": {"300 K": [706, 507, 310, 120], "600 K": [757, 558, 360, 160], "900 K": [776, 578, 379, 176]}, "second": {"300 K": [733, 534, 336, 140], "600 K": [774, 576, 377, 172], "900 K": [790, 592, 393, 189]}, "third": {"300 K": [703, 504, 306, 114], "600 K": [753, 554, 356, 155], "900 K": [777, 578, 380, 178]}}, "conductivity_over_relaxation_time_1e18_per_ohm_m_s": {"300 K": [0.0085, 0.085, 0.85, 8.2], "600 K": [0.0073, 0.073, 0.72, 6.8], "900 K": [0.0061, 0.061, 0.61, 5.6]}, "conductivity_over_relaxation_time_by_axis_1e18_per_ohm_m_s": {"best conducting": {"300 K": [0.014, 0.14, 1.3, 13], "600 K": [0.011, 0.11, 1.1, 10], "900 K": [0.009, 0.09, 0.89, 8.2]}, "second": {"300 K": [0.0081, 0.081, 0.82, 8.6], "600 K": [0.0079, 0.079, 0.79, 7.6], "900 K": [0.007, 0.07, 0.69, 6.5]}, "third": {"300 K": [0.0038, 0.038, 0.37, 3.4], "600 K": [0.003, 0.03, 0.29, 2.6], "900 K": [0.0024, 0.024, 0.24, 2.2]}}, "fermi_level_below_the_valence_band_top_eV": {"300 K": [-0.16, -0.1, -0.04, 0.05], "600 K": [-0.36, -0.24, -0.12, 0.02], "900 K": [-0.58, -0.4, -0.22, -0.02]}, "conductivity_mass_in_electron_masses": {"300 K": [3.3, 3.3, 3.3, 3.4], "600 K": [3.9, 3.9, 3.9, 4.2], "900 K": [4.6, 4.6, 4.7, 5.0]}, "seebeck_mass_in_electron_masses": {"300 K": [5.5, 5.5, 5.4, 4.8], "600 K": [4.0, 4.0, 4.0, 3.5], "900 K": [3.1, 3.1, 3.1, 2.7]}, "highest_power_factor_over_relaxation_time_1e10_W_per_m_K2_s": {"300 K": 14, "600 K": 19, "900 K": 19}, "doping_at_that_power_factor_per_cm3": {"300 K": 6e+20, "600 K": 8e+20, "900 K": 9e+20}, "seebeck_coefficient_at_that_power_factor_microvolt_per_K": {"300 K": 166, "600 K": 188, "900 K": 196}, "gap_of_these_bands_eV": 3.06}, "structure": {"cell": {"a": 5.794, "b": 7.071, "c": 7.866, "alpha": 73.79, "beta": 93.96, "gamma": 69.18}, "sites": [["Te", "2i", 0.0424, 0.4615, 0.2504], ["Te", "2i", 0.2472, 0.8218, 0.9763], ["Te", "2i", 0.3876, 0.8699, 0.4121], ["O", "2i", -0.0259, 0.8538, 0.1124], ["O", "2i", 0.0949, 0.1718, 0.2648], ["O", "2i", 0.2548, 0.497, 0.0793], ["O", "2i", 0.282, 0.4056, 0.4534], ["O", "2i", 0.3924, 0.9833, 0.6323], ["O", "2i", 0.4647, 0.8177, 0.1709]], "relaxed_in": "r²SCAN", "starting_structure": "a calculated one from the Open Quantum Materials Database"}, "ground_state": {"method": "r²SCAN", "program": "dft", "energy_above_hull_meV_per_atom": 27, "magnetic_order": "none"}, "notes_on_the_results": {"notes": ["The bands have a gap of 3.06 eV, against a gap of 3.11 eV without spin–orbit coupling.", "Within 0.3 eV of their top, the valence bands have maxima at the zone-boundary point k = (0.5, 0.5, 0.5) (one valley) and at Γ (one valley, 0.21 eV lower). Here k is in the reciprocal axes of the conventional cell. Valleys with a barrier of under 15 meV between them count as one.", "The remaining notes are on the crystal's structure and ground state.", "The crystal's relaxation moved far from the starting structure.", "The crystal lies 27 meV per atom above another structure of this formula, a measured one (COD 1520934) in space group P2_12_12_1, whose strongest bonds, judged by their lengths, form a three-dimensional network.", "Another structure of this formula, a measured one (COD 1530871) in space group P4_32_12, whose strongest bonds, judged by their lengths, form a three-dimensional network, lies 26 meV per atom below the crystal."]}, "run_times": {"this_property": ["r²SCAN+SOC single point with band energies, 4 runs (18 atoms, 36 k-points): from 61 s (bands at 71 k-points) to 2.1 min (bands at 152 k-points) on 16 vCPUs (Intel Xeon), summing to 6.5 min.", "BoltzTraP2, band interpolation and Boltzmann transport (18 atoms, 10 bands, 414 irreducible k-points): 9 s on 4 vCPUs (AMD EPYC).", "BoltzTraP2, band interpolation and search for valleys (18 atoms, 10 bands, 414 irreducible k-points): 5 s on 4 vCPUs (AMD EPYC).", "Together these used 1.7 vCPU-hours."]}}